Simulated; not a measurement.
{"step": "HCO* → CO* + H*", "face": "θ-CuAl₂(001)", "about": "Part of a network of reactions for the thermal atomic layer deposition of CuAl2 on itself. The slab was cut from the crystal at rev-vdW-DF2's lattice (a = 6.044, c = 4.870 Å), and is 7.1 Å thick, with its lowest 55% of atoms held and Al outermost. In rev-vdW-DF2 it had the lowest surface energy of 29 endings of 9 low-index faces that aren't polar, each in its smallest cell, at chemical potentials midway between those of the film's equilibria with its two neighbouring solids. In rev-vdW-DF2's tests of this slab with Cl, CO and an adatom, a finer k-mesh than the energies' moved an energy of adsorption by up to 0.07 eV (5.8%), a wider cell (where the site was the same) by 0.02 eV (1.8%), and more held layers by 0.10 eV (8.0%), where the percentages are of those energies' mean size. The film is taken to be this form of the crystal, though it may grow in another, or be amorphous.", "method": "Plane-wave PAW DFT in our DFT code. rev-vdW-DF2 made the structures and vibrations, from starts that learned potentials proposed, and r²SCAN+rVV10, optB88-vdW and RPBE are single points on those structures. optB88-vdW is close kin to rev-vdW-DF2, so their agreement shows little, and RPBE has no dispersion, so it binds large fragments too weakly. A star marks what is adsorbed. Each fragment is alone in its cell on a clean face, where a film that grows is crowded and rough. Energies are electronic, with no zero-point energy unless they say so. The slab is Al64Cu24, with its lowest 48 atoms held, in a cell of 1.46 nm² by 22.5 Å, with a dipole correction. Its k-mesh is 3×3 for structures and 3×3 for energies, which are extrapolated from a Gaussian smearing of 0.2 eV. Each energy had a search for lower electronic states. rev-vdW-DF2's also tested for a magnet, and the other methods have spin only where it found one. Wavenumbers are with the slab held still, so by the reduced mass the stretch of a bond to one of its atoms is too low, by up to about half where that atom is much the lighter. Reactants and products are each at their lowest found, and apart, from runs that aren't among those timed here. Atoms count as bonded within 1.22 times the sum of their covalent radii plus 0.1 Å, and hollows of different stacking aren't told apart.", "search": "The learned potential PET-MAD began 18 scans and 40 guesses with the bonds half made, and refined the lowest, which it also tried at 24 other places. Another learned potential climbed from 32 copies of the lowest tops. DFT tried 4 of the lowest paths, and a lower one may exist. Moves between sites and conformers are taken to be faster than the step. One calculator jumped between all these structures, which is the likely cause of any warning on its trajectory's energy.", "known_errors": ["Against 15 barriers of small molecules on Ru, Rh, Ir and NiAl, derived from measurements (three are those of functionals that match molecular beams, one of them RPBE), the mean absolute error was 0.41 eV (46% of the mean size) in rev-vdW-DF2, 0.50 (55%) in r²SCAN+rVV10, 0.35 (39%) in optB88-vdW and 0.16 (18%) in RPBE. On average rev-vdW-DF2 put the 7 from the gas 0.56 eV (77%) too low, the 5 splittings on the surface 0.29 eV (31%) too low and the 3 recombinations 0.28 eV (22%) too high. In rev-vdW-DF2, 29 differences between them of over 0.2 eV (0.87 on average) were 58% off, and 86% had the right sign. So rev-vdW-DF2 missed our pass mark (0.2 eV and 25%, with differences under 50% off and 85% right in sign). RPBE met it. Trends between faces are barely tested. No measured case had a halogen, a precursor or a large ligand, or was on Mo or a silicide.", "A random 162 steps were searched again on PET-MAD alone, about three times as hard and from another seed. In rev-vdW-DF2 its top was over 0.1 eV lower (about 14% of a typical barrier) in 24, and that much higher in 11. Only 10 of the lower ones were converged saddles that lead to the products, and those were at most 0.5 eV lower.", "As a test of the program alone, VASP made r²SCAN+rVV10 single points on the same structures for 1099 steps of smaller fragments without spin. Its barriers differed from our DFT code's by a mean 0.004 eV (0.6% of their mean size), and by at most 0.03."], "outcome": "The top is a saddle that was converged on DFT's forces, with a negative curvature along its mode. DFT relaxations from its two sides gave the structures before and after it. Those could stop at 0.05 eV/Å, so either may be a shelf and no true minimum.", "top_above_the_reactants_eV": {"rev-vdW-DF2": 1.61, "r²SCAN+rVV10": 1.75, "optB88-vdW": 1.64, "RPBE": 1.38, "range": "0.37 eV, 23% of their mean size (0.14 eV without RPBE)"}, "reaction_energy_eV": {"rev-vdW-DF2": 1.28, "r²SCAN+rVV10": 1.49, "optB88-vdW": 1.23, "RPBE": 1.35, "range": "0.26 eV, 19% of their mean size (0.26 eV without RPBE)", "signs": "agree"}, "rates": {"about": "By transition-state theory, at kT/h over the highest in free energy of the top and the two sides, with no tunnelling, diffusion or count of equivalent paths. Where two fragments meet, a constant is per site, and is to be multiplied by both coverages. The adsorbate's atoms vibrate harmonically on a rigid slab, with imaginary modes and those under 50 cm⁻¹ raised to that, which understates the entropy of what is loosely bound.", "°C": [200, 300, 400], "forward": {"rev-vdW-DF2_zero_point_change_to_the_top_eV": -0.17, "rev-vdW-DF2_prefactor_over_the_top_at_300_°C_per_s": "1.0e+14", "log10_rate_constant_per_s": {"rev-vdW-DF2": [-1.5, 1.3, 3.3], "r²SCAN+rVV10": [-2.9, 0.1, 2.3], "optB88-vdW": [-1.8, 1.0, 3.1], "RPBE": [0.3, 2.6, 4.3], "range": [3.2, 2.5, 2.0], "range_without_RPBE": [1.4, 1.2, 1.0]}}, "backward": {"rev-vdW-DF2_zero_point_change_to_the_top_eV": -0.02, "rev-vdW-DF2_prefactor_over_the_top_at_300_°C_per_s": "6.7e+13", "log10_rate_constant_per_s": {"rev-vdW-DF2": [10.5, 11.1, 11.6], "r²SCAN+rVV10": [11.3, 11.8, 12.1], "optB88-vdW": [9.6, 10.4, 11.0], "RPBE": [13.0, 13.1, 13.1], "range": [3.4, 2.7, 2.1], "range_without_RPBE": [1.7, 1.4, 1.1]}}}, "in_rev-vdW-DF2": {"apart": {"HCO*": "C to 2 Al; O to 1 Al", "CO*": "C to 3 Al and 1 Cu; O to 2 Al", "H*": "H to 1 Al"}, "along_the_path": {"before": {"eV_against_the_top_on_the_structures_mesh": -0.03, "parting_C1–H2_Å": 1.29, "bonded": "C to 1 Al; H to 1 Al"}, "top": {"eV_against_the_top_on_the_structures_mesh": 0.0, "parting_C1–H2_Å": 1.61, "bonded": "C to 1 Al; H to 1 Al"}, "after": {"eV_against_the_top_on_the_structures_mesh": -0.21, "parting_C1–H2_Å": 3.28, "bonded": "C to 1 Al; H to 1 Al"}}, "at_the_top": {"bonds_to_the_slab_Å": {"C1–Al(s)": [2.05], "H2–Al(s)": [1.74]}, "own_bonds_Å": {"C1–O3": 1.17}, "bader_charge_e": -1.0, "bader_charges_e": {"C1": 0.59, "H2": -0.5, "O3": -1.09}, "work_function_eV": {"clean": 4.06, "with_it": 4.31}, "largest_move_of_a_slab_atom_Å": 0.36, "wavenumbers_cm-1": "236i 39 149 300 329 425 562 1245 1892", "structure_Å": "C1 0.00 0.00 2.11; H2 -0.27 -1.54 1.72; O3 0.04 0.18 3.26; Al(s) 0.34 0.48 0.15; Al(s) -0.57 -2.48 0.28"}}, "run_times": ["a search for a fragment's poses with the learned potential PET-MAD (91 atoms): 196 s on 16 vCPUs (AMD EPYC).", "a search for a step's saddles with the learned potential PET-MAD (91 atoms): 806 s on 16 vCPUs (AMD EPYC).", "rev-vdW-DF2 search for a saddle and its ends in our DFT code, with the learned potential PET-MAD choosing the steps, 2 runs (91 atoms): 360 to 1,198 s each on 16 vCPUs (AMD EPYC).", "rev-vdW-DF2 relaxation of a slab in our DFT code (88 atoms): 45 s on 16 vCPUs (AMD EPYC).", "rev-vdW-DF2 single point on a slab in our DFT code, with a search for lower electronic states, 3 runs (88 to 91 atoms): 23 to 221 s each on 16 vCPUs (AMD EPYC).", "r²SCAN+rVV10 single point on a slab in our DFT code, with a search for lower electronic states, 2 runs (88 to 91 atoms): 96 to 99 s each on 16 vCPUs (AMD EPYC).", "optB88-vdW single point on a slab in our DFT code, with a search for lower electronic states, 2 runs (88 to 91 atoms): 29 to 44 s each on 16 vCPUs (AMD EPYC).", "RPBE single point on a slab in our DFT code, with a search for lower electronic states, 2 runs (88 to 91 atoms): 28 to 55 s each on 16 vCPUs (AMD EPYC).", "searches for saddles and their ends with a learned potential, and not DFT (91 atoms): 34 s on one shared H100.", "rev-vdW-DF2 force constants of an adsorbate by finite differences in our DFT code (91 atoms): 440 s on 16 vCPUs (AMD EPYC)."]}